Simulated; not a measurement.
{"formula": "Sc2RuAu", "space_group": "Fm-3m", "property": "plasma frequency and Fermi velocity", "method": {"name": "r²SCAN", "program": "The DFT code and BoltzTraP2 26.3.1", "known_error": "In our tests on 28 metals, its plasma frequencies missed the measured ones by 13% in the median and were mostly too high, most of all in the magnets Fe and FeSn, at 1.7 and 2.6 times the measured."}, "notes": ["BoltzTraP2 interpolated the bands from 256 irreducible k-points. The sums over the Fermi surface are at 300 K, without spin–orbit coupling. The plasma frequency is Drude's, unscreened. All electrons are taken to have one mean free path λ, which isn't calculated. Correlations that make electrons heavier are left out."], "structure": {"cell": {"a": 6.565}, "sites": [["Sc", "8c", 0.25, 0.25, 0.25], ["Ru", "4a", 0, 0, 0], ["Au", "4b", 0.5, 0.5, 0.5]], "relaxed_in": "r²SCAN", "starting_structure": "a calculated one from the Materials Project"}, "values": {"plasma_frequency_eV": 5.86, "rms_fermi_velocity_1e5_m_per_s": 6.61, "resistivity_times_mean_free_path_1e-16_ohm_m2": 9.81}, "ground_state": {"method": "r²SCAN", "program": "dft", "energy_above_hull_meV_per_atom": 86, "magnetic_order": "none"}, "notes_on_the_results": {"notes": ["On their own k-mesh, these sums have 0.53 states per eV and atom at the Fermi level.", "The remaining notes are on the crystal's structure and ground state.", "The crystal lies 86 meV per atom above another structure of this formula, one from Alexandria in space group P4/mmm."]}, "run_times": {"this_property": ["r²SCAN single point with band energies, 5 runs (4 atoms, 9×9×9 k-mesh): from 6 s (bands at 45 k-points) to 11 s (bands at 320 k-points) on 4 vCPUs (AMD EPYC), summing to 42 s.", "BoltzTraP2, band interpolation and Boltzmann transport, 3 runs (4 atoms, 4 bands): from 9 s (104 irreducible k-points) to 11 s (256 irreducible k-points) on 4 vCPUs (AMD EPYC), summing to 31 s.", "Together these used 4.9 vCPU-minutes."]}}